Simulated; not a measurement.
{"formula": "MgSnF6", "space_group": "R-3", "property": "band gap under pressure", "method": {"name": "r²SCAN, from cells of slightly less and more volume with the shape and atoms relaxed, at 0 K", "program": "dft", "known_error": "In our tests of r²SCAN on nine mostly stiff crystals without moments, the gap's dE/d ln V was on average 1.0 eV from the measured one and its dE/dP 7 meV per GPa, though a soft crystal's error per GPa can be many times that."}, "notes": ["The slopes leave out spin–orbit coupling, which can change them.", "The remaining notes are on the crystal's structure and ground state.", "The gap of a halide in r²SCAN is typically 25 to 35% too narrow, by our tests."], "caution": "Some of these results are doubtful; see the notes after them.", "values": {"gap_slope_with_pressure_meV_per_GPa": null, "gap_slope_with_log_volume_eV": null, "least_direct_gap_slope_with_log_volume_eV": -1.54, "hydrostatic_bulk_modulus_GPa": 17.1}, "structure": {"cell": {"a": 5.194, "c": 13.744}, "sites": [["Mg", "3a", 0, 0, 0], ["Sn", "3b", 0, 0, 0.5], ["F", "18f", -0.0006, 0.3875, 0.7503]], "relaxed_in": "r²SCAN", "starting_structure": "a calculated one from the Materials Project"}, "ground_state": {"method": "r²SCAN", "program": "dft", "energy_above_hull_meV_per_atom": 0, "band_gap_eV": 6.32, "band_gap_with_spin_orbit_eV": 6.31, "magnetic_order": "none"}, "notes_on_the_results": {"notes": ["With 2% less and more volume (steps of 0.02 in ln V), and the shape and atoms relaxed, the pressure changes by +0.35 and −0.33 GPa, which is a bulk modulus of 17.1 GPa. Each 1% of volume changes a by 0.53% and c by −0.07%.", "The r²SCAN gap changes by +24 meV when squeezed and by −33 meV when stretched. Those make no single slope, as the top of the valence bands moves to another k-point when squeezed. The squeezed side alone gives a dE/d ln V of −1.20 eV and the stretched side −1.64, and neither counts as a result.", "The least direct gap changes by +29 meV when squeezed and by −33 meV when stretched, so its dE/d ln V is −1.54 eV and its dE/dP is 90.1 meV per GPa.", "The remaining notes are on the crystal's structure and ground state.", "Learned potentials relaxed some other structures of this formula and put them higher, and DFT didn't calculate them, so one may still be lower."]}, "run_times": {"this_property": ["r²SCAN relaxation in a fixed cell, 5 runs (8 atoms, 7×7×7 k-mesh): from 5 s (2 steps) to 10 s (4 steps) on 16 vCPUs (AMD EPYC), summing to 37 s.", "r²SCAN single point with band energies, 3 runs (8 atoms, 98 k-points): from 7 s (bands at 41 k-points) to 8 s (bands at 50 k-points) on 4 vCPUs (AMD EPYC), summing to 22 s.", "Together these used 11 vCPU-minutes."]}}